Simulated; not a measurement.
{"formula": "Ca4Al6O12Te", "space_group": "I-43m", "property": "surface energy and band edges", "of": {"face": "(3 1 0)", "terminations": ["O, with 2 Al at 0.11 Å and O at 0.22 Å beneath it as cut", "CaO, with O at 0.28 Å beneath it as cut"]}, "method": {"name": "r²SCAN on a slab", "program": "dft"}, "notes": ["The cut parts a slightly buckled plane of atoms, and a face that ends in the whole plane can have very different values.", "The cut breaks 6.0 Al–O (1.75 Å), 2.3 Ca–O (2.28 Å) and 1.5 Ca–Te (3.12 Å) bonds per nm², besides 5.3 Ca–O (3.09 Å) contacts, for the two new faces together.", "The slab's two sides differ, so its energy and stress are their means, and any pair of numbers is in the order of the terminations.", "The slab is bare and stoichiometric. A learned potential (PET-OMat) chose its cut.", "The values leave out spin–orbit coupling.", "The remaining notes are on the crystal's structure and ground state.", "The gap in r²SCAN is typically 20 to 30% too narrow, by our tests.", "With spin–orbit coupling a gap in r²SCAN is usually too narrow, so it needn't be nearer the real one than the gap without."], "caution": "Some of these results are doubtful; see the notes after them.", "structure": {"cell": {"a": 9.161}, "sites": [["Ca", "8c", 0.1968, 0.1968, 0.1968], ["Al", "12d", 0.25, 0.5, 0], ["O", "24g", 0.1504, 0.1504, 0.4371], ["Te", "2a", 0, 0, 0]], "relaxed_in": "r²SCAN", "starting_structure": "a calculated one from the Materials Project", "slab": {"atoms": 138, "thickness_A": 17.4, "surface_cell": {"a": 9.16, "b": 15.19, "gamma": 107.5}}}, "values": {"mean_surface_energy_J_per_m2": null, "ionisation_energy_eV": null, "electron_affinity_eV": null}, "ground_state": {"method": "r²SCAN", "program": "dft", "energy_above_hull_meV_per_atom": 0, "magnetic_order": "none"}, "notes_on_the_results": {"notes": ["As cut, the slab has an electric field inside, from a polar cut or from charge that passes between its sides, and it wasn't relaxed. Another termination of this face needn't have one. Such a field tilts a slab's levels, and makes its energy depend on its thickness. So its figures are unreliable, and none is given as a value."], "on_the_method": {"known_error": "None applies, since it gives no value."}}, "run_times": {"this_property": ["The learned potential PET-OMat, first guess at the structure, which DFT may not use (23 atoms): 10 s on 4 vCPUs (AMD EPYC).", "The learned potential PET-OMat, screening and relaxations of candidate slabs, 6 runs: from 2.1 min (at most 128 atoms, 1 face) to 8.2 min (at most 128 atoms, 7 faces) on 16 vCPUs (AMD EPYC), summing to 23 min.", "r²SCAN single point, 20 runs: from 32 s (69 atoms, 9 k-points, cell with vacuum) to 9.7 min (138 atoms, 24 k-points, cell with vacuum) on 16 vCPUs (AMD EPYC), summing to 54 min.", "r²SCAN single point, 6 runs (23 atoms): from 10 s (54 k-points) to 5.0 min (539 k-points) on 4 vCPUs, summing to 7.6 min.", "r²SCAN relaxation in a fixed cell (69 atoms, 4 k-points, cell with vacuum, 15 steps): 7 s on one H100 GPU.", "r²SCAN relaxation in a fixed cell (115 atoms, 4 k-points, cell with vacuum, 9 steps): 95 s on 16 vCPUs (AMD EPYC).", "r²SCAN single point with band energies (115 atoms, 9 k-points, bands at 12 k-points, cell with vacuum): 2.0 min on 16 vCPUs (AMD EPYC).", "r²SCAN single point with band energies (23 atoms, 3×3×3 k-mesh, bands at 1 k-point): 11 s on 4 vCPUs (AMD EPYC).", "HSE06 single point with band energies (23 atoms, 3×3×3 k-mesh, bands at 1 k-point): 37 s on 16 vCPUs (AMD EPYC).", "Together these used 22 vCPU-hours and 7 s of an H100.", "These runs were for 8 cuts of its faces together."]}}